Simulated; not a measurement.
{"material": "amorphous Ta₂Ti₂O₉ on monolayer MoS₂", "family": "amorphous insulators on monolayer channels", "design": {"channel": "MoS2", "host": "Ta", "guest": "Ti", "share": 0.5, "nitrogen": 0}, "what": "one periodic stack of amorphous Ta₂Ti₂O₉ and monolayer MoS₂, with two interfaces", "formula": "Mo12Ta18Ti18H8O85S24", "method": "A stack is periodic, with one perfect trigonal prismatic sheet of 12 formula units between the two faces of a film of the insulator. The film was melted and quenched alone by the learned potential PET-MAD, with every mass set to 25 u, and four hydrogens on each face, which extra anions balance (two H₂O in an oxide). Restraints kept it within 21 Å, the anions apart, and each hydrogen on an anion near its face. That potential, with D3's dispersion, laid the sheet on the film and set the stack's height. Then r²SCAN+rVV10 relaxed its atoms for up to about eight steps at Γ, and r²SCAN at one other k-point lined up the sheet and the film's middle by the potentials at their atoms. The insulator's edges are medians over 6 cells of the glass alone, which PET-MAD quenched and r²SCAN relaxed. They are from PBE0 with 1/ε∞ of exact exchange, in one snapshot of PET-MAD's zero-point and 300 K vibrations. The sheet is cut from the 2H crystal, as r²SCAN+rVV10 relaxes that. Its edges are the free sheet's in HSE06, each moved as spin–orbit coupling moves r²SCAN's. The code is our DFT code, but for the crystal, the spin–orbit shifts and the glass's ε∞, which are VASP's.", "check_against_measurements": {"summary": "This method failed its check, against 20 barriers for holes by photoemission on MoS₂ and WS₂ of one or more layers. A change of insulator was 1.31 eV off (root mean square), where 0.5 was allowed and predicting no change gives 1.28. The values were 1.0 eV off, and the worst, one each of TiO₂ and ZnO, 2.5 eV. Three changes of channel on silica were 0.95 eV off, against 0.57. Six conduction edges by internal photoemission were from 0.4 eV too low to 1.4 eV too high. These figures are from before hydrogen was tethered to the anions in the melt. The channel's gap, which the barrier for electrons subtracts, is unchecked, as are the density, the permittivity and the bonds.", "properties": {}}, "caveats": ["The barriers rest on the dipoles of the film's faces, which the potential and the assumed amount of hydrogen set, and the standard errors leave that out. The potential feels no long-range field, and nothing keeps a film unpolarised. So a stack's barriers are for the film's middle, between faces whose own can differ by 2 eV. An insulator that is grown on a sheet may meet it quite differently, and its screening of the sheet's gap isn't included.", "A stack has a gap if r²SCAN gives it over 0.3 eV at its one k-point. The others are averaged in, and the mean is unsound if they are the majority.", "By our own rule, a cell is partly crystallised if its cations' strongest Bragg peak is over half a perfect crystal's. Glassy ones have 0.15 to 0.4 of it, and some lie between.", "The hybrid's gaps of these glasses can miss those of real films by about 2 eV either way. Silica's is 9.9 eV against a measured 8.9 (Afanas'ev and Stesmans, 2000).", "The quick quench leaves defects in some films, such as molecules of water, or silicon with under four anions."], "against_photoemission": "This very pair wasn't compared. In the check's TiO₂ on monolayer MoS₂, the barrier for holes is within 0.1 eV of one group's measured value. In the check's TiO₂ on multilayer MoS₂, the barrier for holes is 2.49 eV above one group's measured value. Those two groups' measurements conflict by about 2.5 eV, once the calculated change with thickness is allowed for. This design may miss by another amount.", "this_stack": {"electron_barrier_ev": -0.049, "hole_barrier_ev": 3.11, "r2scan_gap_at_one_k_point_ev": 0.807}, "mean_of_all_stacks": {"electron_barrier_ev": 0.649, "hole_barrier_ev": 2.414, "percent_with_a_gap": 100.0}, "partly_crystallised": false, "strongest_bragg_peak_of_the_cations": 0.265, "closest_pair_across_without_hydrogen": {"atoms": "S–O", "angstrom": 2.82}, "hydrogens_on_no_anion": 0, "oxygens_with_two_or_more_hydrogens": 2, "quench_ps": 14.4, "structure_from_learned_potential": {"lattice_angstrom": [[11.0, 0.0, 0.0], [-5.5, 9.526, 0.0], [0.0, 0.0, 23.999]], "sites_fractional": [["Mo", 0.1715, 0.6696, 0.0583], ["S", 0.8426, 0.3363, 0.9958], ["S", 0.8371, 0.3373, 0.1246], ["Mo", 0.3386, 0.0036, 0.0577], ["S", 0.0051, 0.6693, 0.9935], ["S", 0.0057, 0.6706, 0.1233], ["Mo", 0.171, 0.1704, 0.0587], ["S", 0.8386, 0.8385, 0.9942], ["S", 0.8384, 0.835, 0.1237], ["Mo", 0.3373, 0.5047, 0.0571], ["S", 0.0017, 0.1698, 0.9967], ["S", 0.0058, 0.1694, 0.1254], ["Mo", 0.505, 0.8366, 0.058], ["S", 0.168, 0.5014, 0.9939], ["S", 0.1746, 0.5064, 0.1237], ["Mo", 0.5048, 0.3372, 0.0572], ["S", 0.1711, 0.004, 0.9932], ["S", 0.173, 0.0041, 0.123], ["Mo", 0.6713, 0.6701, 0.0582], ["S", 0.3363, 0.3364, 0.9926], ["S", 0.3384, 0.3408, 0.1211], ["Mo", 0.8375, 0.0029, 0.0604], ["S", 0.5055, 0.6707, 0.9927], ["S", 0.5038, 0.6701, 0.1225], ["Mo", 0.6726, 0.17, 0.0588], ["S", 0.338, 0.836, 0.9931], ["S", 0.3385, 0.8374, 0.1227], ["Mo", 0.8392, 0.5032, 0.0584], ["S", 0.507, 0.1705, 0.993], ["S", 0.5047, 0.1707, 0.1221], ["Mo", 0.0054, 0.8365, 0.0582], ["S", 0.6732, 0.5046, 0.9931], ["S", 0.6706, 0.5022, 0.1224], ["Mo", 0.0058, 0.337, 0.0611], ["S", 0.6737, 0.0042, 0.9943], ["S", 0.6695, 0.0026, 0.124], ["O", 0.0024, 0.4531, 0.68], ["O", 0.9043, 0.9702, 0.8225], ["O", 0.3102, 0.3917, 0.7987], ["O", 0.3542, 0.0804, 0.4628], ["O", 0.3986, 0.2539, 0.2182], ["O", 0.8279, 0.6884, 0.3123], ["O", 0.4842, 0.4654, 0.707], ["Ta", 0.2495, 0.5297, 0.7948], ["Ta", 0.9671, 0.176, 0.8204], ["O", 0.9434, 0.7335, 0.7529], ["O", 0.6985, 0.3115, 0.4996], ["O", 0.7404, 0.5117, 0.3976], ["O", 0.7452, 0.4683, 0.6897], ["O", 0.0861, 0.9043, 0.5001], ["Ti", 0.6897, 0.4047, 0.6133], ["O", 0.7945, 0.1714, 0.8316], ["Ta", 0.3933, 0.0535, 0.7891], ["Ta", 0.0006, 0.8677, 0.8151], ["O", 0.2645, 0.2471, 0.6509], ["O", 0.0289, 0.6907, 0.6638], ["O", 0.4908, 0.0539, 0.538], ["Ti", 0.9369, 0.3094, 0.6281], ["O", 0.0437, 0.1561, 0.305], ["O", 0.7792, 0.8941, 0.2695], ["Ti", 0.4811, 0.8729, 0.3485], ["O", 0.449, 0.5854, 0.4332], ["O", 0.3135, 0.6951, 0.6581], ["O", 0.0627, 0.1777, 0.7531], ["O", 0.3126, 0.6722, 0.3748], ["Ta", 0.8925, 0.0844, 0.5223], ["Ti", 0.5144, 0.2264, 0.5065], ["Ta", 0.3238, 0.0999, 0.656], ["O", 0.2298, 0.4437, 0.7089], ["Ti", 0.3431, 0.3313, 0.5816], ["Ta", 0.7786, 0.2491, 0.4371], ["Ta", 0.6745, 0.7047, 0.2902], ["O", 0.1948, 0.5333, 0.4744], ["O", 0.5297, 0.8756, 0.4199], ["O", 0.854, 0.1861, 0.3803], ["Ti", 0.971, 0.8326, 0.6737], ["O", 0.6193, 0.4119, 0.8056], ["Ti", 0.0196, 0.5039, 0.497], ["Ta", 0.3768, 0.7226, 0.4595], ["O", 0.8547, 0.4272, 0.7863], ["O", 0.2979, 0.0928, 0.578], ["O", 0.3309, 0.6254, 0.8602], ["Ti", 0.1498, 0.6545, 0.622], ["O", 0.4854, 0.339, 0.449], ["O", 0.3628, 0.9748, 0.6989], ["O", 0.402, 0.8892, 0.788], ["O", 0.9394, 0.8379, 0.5986], ["O", 0.1391, 0.6218, 0.7677], ["O", 0.4741, 0.7804, 0.5284], ["O", 0.2702, 0.8068, 0.4715], ["O", 0.7544, 0.968, 0.5817], ["O", 0.1738, 0.0773, 0.3867], ["Ta", 0.4865, 0.372, 0.2714], ["O", 0.5057, 0.7239, 0.3102], ["O", 0.962, 0.7674, 0.8749], ["O", 0.519, 0.2532, 0.6539], ["O", 0.9721, 0.6377, 0.5072], ["O", 0.7408, 0.3622, 0.9016], ["O", 0.6272, 0.9442, 0.7325], ["O", 0.9622, 0.299, 0.4899], ["Ti", 0.2563, 0.9342, 0.5209], ["O", 0.0774, 0.1843, 0.8831], ["Ta", 0.8448, 0.0501, 0.3255], ["O", 0.0089, 0.5743, 0.3198], ["Ti", 0.0152, 0.9526, 0.4282], ["O", 0.3749, 0.9633, 0.3502], ["Ta", 0.8819, 0.7373, 0.5316], ["O", 0.3801, 0.5008, 0.6021], ["Ta", 0.4234, 0.5872, 0.6751], ["O", 0.2647, 0.3263, 0.515], ["O", 0.9972, 0.204, 0.581], ["O", 0.0705, 0.3786, 0.8195], ["O", 0.6009, 0.1898, 0.4015], ["Ta", 0.6984, 0.2861, 0.8357], ["O", 0.8481, 0.1543, 0.672], ["O", 0.2166, 0.3628, 0.3929], ["O", 0.0406, 0.1351, 0.4644], ["O", 0.6465, 0.0021, 0.32], ["O", 0.7797, 0.5742, 0.5832], ["O", 0.5193, 0.3524, 0.5613], ["Ti", 0.9084, 0.6256, 0.3637], ["O", 0.3596, 0.1971, 0.741], ["Ti", 0.4409, 0.8542, 0.7155], ["O", 0.3272, 0.4103, 0.2985], ["O", 0.9948, 0.7859, 0.4046], ["O", 0.7298, 0.0823, 0.4923], ["O", 0.3928, 0.2375, 0.3353], ["O", 0.6509, 0.3564, 0.2849], ["O", 0.5474, 0.9472, 0.634], ["Ta", 0.5958, 0.5247, 0.4322], ["Ta", 0.5745, 0.36, 0.7329], ["Ta", 0.9661, 0.5599, 0.7352], ["O", 0.5828, 0.1919, 0.7544], ["O", 0.4166, 0.6776, 0.7481], ["Ti", 0.2089, 0.2327, 0.3411], ["O", 0.8707, 0.944, 0.3798], ["O", 0.4974, 0.1359, 0.8529], ["O", 0.9145, 0.4433, 0.4279], ["O", 0.5921, 0.7425, 0.6576], ["Ti", 0.1495, 0.3331, 0.4657], ["O", 0.5902, 0.565, 0.2369], ["O", 0.2179, 0.8089, 0.5795], ["O", 0.5915, 0.8391, 0.8634], ["O", 0.2004, 0.9808, 0.8122], ["Ti", 0.4048, 0.1145, 0.3882], ["Ti", 0.3807, 0.5565, 0.3554], ["Ta", 0.7305, 0.9549, 0.668], ["O", 0.1324, 0.9843, 0.6839], ["O", 0.7832, 0.3104, 0.6025], ["O", 0.7025, 0.6367, 0.4911], ["Ti", 0.2439, 0.2925, 0.7341], ["O", 0.851, 0.8948, 0.6957], ["O", 0.8544, 0.1866, 0.2527], ["O", 0.8673, 0.9008, 0.4965], ["Ti", 0.5756, 0.955, 0.5599], ["O", 0.5641, 0.5569, 0.3511], ["O", 0.0613, 0.4959, 0.5748], ["H", 0.9204, 0.1985, 0.2234], ["H", 0.7664, 0.162, 0.2346], ["H", 0.9691, 0.4959, 0.2944], ["H", 0.6613, 0.3112, 0.3174], ["H", 0.151, 0.2754, 0.8948], ["H", 0.6771, 0.8351, 0.8624], ["H", 0.5977, 0.8952, 0.8314], ["H", 0.4291, 0.704, 0.8646]]}, "structure_after_r2scan": {"lattice_angstrom": [[11.0, 0.0, 0.0], [-5.5, 9.526, 0.0], [0.0, 0.0, 23.999]], "sites_fractional": [["Mo", 0.2278, 0.7459, 0.0625], ["S", 0.8981, 0.4128, 0.9978], ["S", 0.8927, 0.4122, 0.128], ["Mo", 0.394, 0.0786, 0.0621], ["S", 0.0617, 0.7446, 0.9965], ["S", 0.0604, 0.7459, 0.1268], ["Mo", 0.2283, 0.2455, 0.0631], ["S", 0.8936, 0.9126, 0.9961], ["S", 0.8943, 0.9111, 0.1265], ["Mo", 0.3946, 0.5795, 0.0622], ["S", 0.0628, 0.2499, 0.9997], ["S", 0.0602, 0.2441, 0.1286], ["Mo", 0.5611, 0.9122, 0.0617], ["S", 0.2265, 0.5781, 0.9979], ["S", 0.2299, 0.5814, 0.1284], ["Mo", 0.5615, 0.4123, 0.0618], ["S", 0.2278, 0.08, 0.9966], ["S", 0.225, 0.0752, 0.1264], ["Mo", 0.7278, 0.7451, 0.0615], ["S", 0.3937, 0.412, 0.9971], ["S", 0.3955, 0.4144, 0.1266], ["Mo", 0.8941, 0.0786, 0.0621], ["S", 0.5603, 0.7448, 0.9968], ["S", 0.5621, 0.7464, 0.127], ["Mo", 0.7285, 0.2459, 0.0615], ["S", 0.3937, 0.9118, 0.9969], ["S", 0.3951, 0.9127, 0.1272], ["Mo", 0.8948, 0.5787, 0.0617], ["S", 0.5603, 0.2448, 0.997], ["S", 0.5625, 0.2453, 0.1264], ["Mo", 0.0603, 0.9115, 0.0609], ["S", 0.728, 0.5781, 0.9962], ["S", 0.7291, 0.5791, 0.1263], ["Mo", 0.0619, 0.4139, 0.0645], ["S", 0.7283, 0.079, 0.9962], ["S", 0.727, 0.0787, 0.1266], ["O", 0.9909, 0.4336, 0.6784], ["O", 0.8769, 0.944, 0.8154], ["O", 0.2999, 0.3688, 0.7962], ["O", 0.3366, 0.052, 0.4596], ["O", 0.3844, 0.2383, 0.2179], ["O", 0.8157, 0.668, 0.3204], ["O", 0.4718, 0.4413, 0.7017], ["Ta", 0.2325, 0.5026, 0.7929], ["Ta", 0.9441, 0.1478, 0.8184], ["O", 0.9305, 0.7144, 0.7471], ["O", 0.6612, 0.274, 0.502], ["O", 0.7068, 0.4618, 0.3936], ["O", 0.7336, 0.4484, 0.6826], ["O", 0.0754, 0.892, 0.4989], ["Ti", 0.6823, 0.382, 0.6066], ["O", 0.7749, 0.15, 0.8267], ["Ta", 0.3771, 0.0348, 0.7861], ["Ta", 0.9828, 0.8503, 0.8084], ["O", 0.2539, 0.2265, 0.6471], ["O", 0.0148, 0.6681, 0.66], ["O", 0.4672, 0.0175, 0.5347], ["Ti", 0.9274, 0.2863, 0.6292], ["O", 0.0229, 0.1369, 0.3033], ["O", 0.7667, 0.8751, 0.2707], ["Ti", 0.4625, 0.8477, 0.3471], ["O", 0.4329, 0.5591, 0.4318], ["O", 0.3005, 0.6768, 0.6576], ["O", 0.0535, 0.1521, 0.7526], ["O", 0.2977, 0.6465, 0.3731], ["Ta", 0.8758, 0.0644, 0.5236], ["Ti", 0.4765, 0.1938, 0.5106], ["Ta", 0.3144, 0.0804, 0.6504], ["O", 0.2159, 0.4213, 0.708], ["Ti", 0.3296, 0.3223, 0.5806], ["Ta", 0.7554, 0.2242, 0.4397], ["Ta", 0.6664, 0.6856, 0.2921], ["O", 0.1786, 0.5079, 0.4713], ["O", 0.5142, 0.8513, 0.4187], ["O", 0.8348, 0.1634, 0.3833], ["Ti", 0.9554, 0.809, 0.6662], ["O", 0.6037, 0.3905, 0.7997], ["Ti", 0.009, 0.4804, 0.4991], ["Ta", 0.3637, 0.6972, 0.4578], ["O", 0.8376, 0.406, 0.7811], ["O", 0.3011, 0.0858, 0.5703], ["O", 0.3197, 0.604, 0.8557], ["Ti", 0.1394, 0.6342, 0.6206], ["O", 0.4582, 0.306, 0.4488], ["O", 0.3455, 0.9536, 0.6954], ["O", 0.3831, 0.869, 0.7853], ["O", 0.9124, 0.8035, 0.592], ["O", 0.1255, 0.6, 0.7659], ["O", 0.4582, 0.7516, 0.5272], ["O", 0.2541, 0.7793, 0.4684], ["O", 0.7384, 0.9492, 0.5824], ["O", 0.1408, 0.0458, 0.3845], ["Ta", 0.4719, 0.3503, 0.272], ["O", 0.4968, 0.7012, 0.3118], ["O", 0.9473, 0.7498, 0.8673], ["O", 0.5105, 0.2272, 0.6481], ["O", 0.9818, 0.626, 0.5074], ["O", 0.7409, 0.3504, 0.8969], ["O", 0.6116, 0.9205, 0.732], ["O", 0.9451, 0.2755, 0.4913], ["Ti", 0.2399, 0.9045, 0.5173], ["O", 0.0335, 0.143, 0.8842], ["Ta", 0.8241, 0.0343, 0.3244], ["O", 0.0279, 0.6041, 0.3386], ["Ti", 0.9862, 0.9356, 0.4288], ["O", 0.3563, 0.9369, 0.3501], ["Ta", 0.8709, 0.7136, 0.5221], ["O", 0.3537, 0.487, 0.6009], ["Ta", 0.4121, 0.5667, 0.675], ["O", 0.2503, 0.3065, 0.5124], ["O", 0.9878, 0.1807, 0.5816], ["O", 0.0561, 0.3515, 0.8172], ["O", 0.5868, 0.1662, 0.3987], ["Ta", 0.6844, 0.2679, 0.8333], ["O", 0.8353, 0.1326, 0.6736], ["O", 0.2, 0.3364, 0.3917], ["O", 0.0209, 0.1123, 0.4638], ["O", 0.6265, 0.9812, 0.3192], ["O", 0.7784, 0.5434, 0.5726], ["O", 0.5047, 0.3455, 0.5607], ["Ti", 0.8843, 0.6008, 0.3753], ["O", 0.3481, 0.1752, 0.7342], ["Ti", 0.4247, 0.8332, 0.7139], ["O", 0.3096, 0.3881, 0.2977], ["O", 0.9193, 0.7389, 0.4258], ["O", 0.7117, 0.0607, 0.4932], ["O", 0.3687, 0.2104, 0.3351], ["O", 0.6253, 0.3164, 0.2838], ["O", 0.5316, 0.9242, 0.6338], ["Ta", 0.5722, 0.4901, 0.431], ["Ta", 0.5654, 0.3362, 0.7271], ["Ta", 0.9547, 0.5423, 0.7328], ["O", 0.5674, 0.1673, 0.7497], ["O", 0.4035, 0.657, 0.7457], ["Ti", 0.1871, 0.205, 0.3395], ["O", 0.8472, 0.9241, 0.379], ["O", 0.4818, 0.121, 0.8495], ["O", 0.8902, 0.4207, 0.4324], ["O", 0.5808, 0.7209, 0.6557], ["Ti", 0.133, 0.31, 0.4641], ["O", 0.584, 0.5466, 0.2393], ["O", 0.2086, 0.7928, 0.5794], ["O", 0.5694, 0.8264, 0.8607], ["O", 0.1835, 0.9665, 0.8057], ["Ti", 0.3958, 0.0936, 0.3863], ["Ti", 0.367, 0.5313, 0.3533], ["Ta", 0.7161, 0.9333, 0.6678], ["O", 0.1177, 0.9612, 0.672], ["O", 0.7774, 0.2851, 0.5991], ["O", 0.6826, 0.6059, 0.4881], ["Ti", 0.2309, 0.2684, 0.7328], ["O", 0.8413, 0.8758, 0.6923], ["O", 0.8352, 0.1841, 0.2595], ["O", 0.8476, 0.8821, 0.4965], ["Ti", 0.5564, 0.9272, 0.5593], ["O", 0.5449, 0.5251, 0.3497], ["O", 0.0578, 0.4744, 0.5747], ["H", 0.9035, 0.2119, 0.2296], ["H", 0.7541, 0.1889, 0.2464], ["H", 0.038, 0.5335, 0.319], ["H", 0.6725, 0.3382, 0.3191], ["H", 0.0848, 0.2247, 0.9072], ["H", 0.6558, 0.8239, 0.8626], ["H", 0.5781, 0.8814, 0.8276], ["H", 0.4159, 0.6868, 0.8623]]}, "definitions": "The barrier for holes is the channel's valence edge less the insulator's, and that for electrons is the insulator's conduction edge less the channel's. By our own rule, the glass's valence edge passes over one filled level for every 20 anions, which in oxides usually puts it 0.2 to 0.7 eV under the highest, and with nitrogen can put it further. Its conduction edge passes over up to as many empty levels that are spread over fewer than ten atoms.", "run_times": ["r²SCAN and HSE06 on the channel in our DFT code, 2 runs (3 to 12 atoms): 8 to 30 s each on 16 vCPUs (AMD EPYC, Intel Xeon).", "melt, quench and vibrations of the glass with PET-MAD, 6 runs (104 atoms): 1,567 to 2,513 s each on 4 vCPUs (AMD EPYC).", "r²SCAN relaxation of the glass in our DFT code, 6 runs (104 atoms): 155 to 322 s each on 16 vCPUs (AMD EPYC, Intel Xeon).", "levels of the glass in our DFT code, once with HSE06 and twice with dielectric-dependent PBE0, 6 runs (104 atoms): 269 to 443 s each on 16 vCPUs (AMD EPYC, Intel Xeon).", "melt and quench of the film with PET-MAD, 16 runs (129 atoms): 1,943 to 2,705 s each on 4 vCPUs (AMD EPYC).", "relaxation of the sheet on the film with PET-MAD and D3, 16 runs (165 atoms): 451 to 727 s each on 4 vCPUs (AMD EPYC).", "r²SCAN+rVV10 relaxation of the stack in our DFT code, 16 runs (165 atoms): 68 to 344 s each on 16 vCPUs (AMD EPYC, Intel Xeon)."]}